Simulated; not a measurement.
{"formula": "Mg3RhPd2In3", "space_group": "P-62m", "property": "optical response and colour of a metal", "method": {"name": "r²SCAN", "program": "dft", "known_error": "In our tests on 21 metals, its reflectance near 633 nm missed the measured one by 4 percentage points in the median, but by 19 to 28 in copper, TiN and AuAl₂, and in an earlier test by 38 in VN."}, "notes": ["The spectrum is that of independent particles, without local fields or spin–orbit coupling. The free electrons' damping isn't calculated, but taken as 0.1 eV. The transitions between bands are smeared by 0.1 eV, and their lifetimes, which would smooth peaks and dips, are left out.", "A reflectance is a flat surface's at normal incidence, and the colour is that of its mirror reflection in daylight. They and ε are means over polarisations. The film is free-standing and has that mean ε, and the sunlight is AM1.5G. The sphere is far smaller than the wavelength, and a value for a range is a mean over photon energy. The dip is the lowest clear local minimum from 390 to 750 nm, and its place is only rough.", "The lowest plasmon is taken as the first energy at which ε₁ rises through zero with an ε₂ under 2, or under 5 if that zero is sharp. The strongest peak of energy loss can lie far higher. Over 8 eV ε₁ often grazes zero, so the plasmon can be many eV wide, and another zero could have counted. Its energy hasn't been tested against measurement."], "structure": {"cell": {"a": 7.638, "c": 3.29}, "sites": [["Mg", "3f", 0.3861, 0, 0], ["Rh", "1a", 0, 0, 0], ["Pd", "2d", "1/3", "2/3", 0.5], ["In", "3g", 0.7186, 0, 0.5]], "relaxed_in": "r²SCAN", "starting_structure": "a calculated one from the Alexandria database"}, "values": {"unscreened_plasma_energy_of_free_electrons_eV": 5.19, "least_unscreened_plasma_energy_over_polarisations_eV": 4.71, "polarisation_of_plasmon_and_onset": "across c", "lowest_plasmon_eV": 12.19, "interband_onset_eV": null, "reflectance_percent": {"450 nm": 51, "550 nm": 59, "633 nm": 67, "650 nm": 68}, "permittivity_at_633_nm": {"ε1": -9.1, "ε2": 13}, "dip_in_reflectance": {"wavelength_nm": 420, "reflectance_percent": 46}, "interband_ε2": {"0.5 eV": 76, "0.75 eV": 47, "1 eV": 33, "1.25 eV": 22, "1.5 eV": 22, "2 eV": 12, "3 eV": 9.8, "5 eV": 5.1}, "plasmonic_quality_−ε1/ε2_at_633_nm": 0.72, "colour_CIELAB": {"L*": 81, "a*": 2, "b*": 8, "C*": 8}, "sunlight_absorbed_by_an_opaque_piece_percent": 32, "daylight_through_a_10_nm_film_percent": 32, "width_of_hyperbolic_range_eV": 0.0, "absorption_of_a_small_sphere_in_water_um2_per_um3": {"400 to 700 nm": 22, "700 to 1350 nm": 4.2}, "mean_interband_ε2_from_800_to_2500_nm": 36}, "ground_state": {"method": "r²SCAN", "program": "dft", "energy_above_hull_meV_per_atom": 35, "magnetic_order": "none"}, "notes_on_the_results": {"notes": ["The free electrons' plasma energy is 5.19 eV (5.4 across c and 4.7 along c). The plasmon is given for light polarised across c, where the crystal conducts best. That polarisation's ε₁ first rises through zero at 2.94 eV, but with an ε₂ of 8.7 that is too damped to count as a plasmon. The lowest zero that is sharp, or has little loss, is the plasmon at 12.19 eV.", "Up to 8 eV, the mean ε₂ of the transitions between bands has a local peak of 4.3 at 6.6 eV. For light polarised across c, the ε₂ of the transitions between bands is already over 1 at 0.3 eV, the lowest energy that is looked at, so no onset is given. A clear window, in which it stays under 1 just above the plasmon, is looked for only where the plasmon lies under 5 eV.", "At 633 nm, by axis, ε is −11 + 9.9i across c and −4.6 + 18i along c. Depending on the polarisation, it reflects 71% across c and 57% along c, a contrast of 14 points.", "The absorption of a small sphere of it in water has no strong, clear peak between 0.5 and 5 eV, but rises to 104 μm² per μm³ by 5 eV. The sphere's plasmon needs ε₁ near −3.5 and a small ε₂.", "From 2.94 eV to 3.16 eV, ε₁ is negative for one polarisation and positive for another. But to count as hyperbolic it has to be larger in size than ε₂ in both, and no such range is 0.05 eV wide. Within that stretch it comes nearest at 3.00 eV, where ε is 0.45 + 9.6i across c and −5.4 + 11i along c."]}, "run_times": {"this_property": ["r²SCAN single point with independent-particle optics (9 atoms, 468 k-points, 127 bands, k·p interpolation between the k-points): 2.0 min on 4 vCPUs (AMD EPYC)."]}}